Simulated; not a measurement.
{"formula": "NbRh2Pd", "space_group": "P4/mmm", "property": "electric field gradients and quadrupole couplings", "method": {"name": "r²SCAN", "program": "our DFT code", "known_error": "In our tests on 74 crystals, 83 quadrupole couplings of various elements lay typically 10% from the measured ones, and within 25% four times in five, though small ones can be far off."}, "notes": ["The gradients are for atoms at rest. Vzz is the tensor's principal value of largest size. A coupling is the size of eQVzz/h, for the isotope's tabulated quadrupole moment Q (Stone, IAEA, INDC(NDS)-0833, 2021).", "The gradient at Pd is what is left of large parts that cancel. In our repeats of gradients over 0.3 × 10²¹ V/m² that passed our other checks, our DFT code's and VASP's sizes differed by over a quarter at 3 of 36 sites of Pd and 12 of 55 of Pt."], "caution": "Some of these results are doubtful; see the notes after them.", "structure": {"cell": {"a": 3.94, "c": 3.79}, "sites": [["Nb", "1a", 0, 0, 0], ["Rh", "2e", 0, 0.5, 0.5], ["Pd", "1c", 0.5, 0.5, 0]], "relaxed_in": "r²SCAN", "starting_structure": "a calculated one from the Alexandria database"}, "values": {"sites": {"Nb": {"Vzz_1e21_V_per_m2": -0.74, "asymmetry": 0.0, "Vzz_axis": "along c", "isotope": "93Nb", "quadrupole_coupling_size_MHz": 5.75, "highest_NQR_line_MHz": 0.959}, "Rh": {"Vzz_1e21_V_per_m2": -4.42, "asymmetry": 0.36}, "Pd": {"Vzz_1e21_V_per_m2": -3.84, "asymmetry": 0.0, "isotope": "105Pd", "quadrupole_coupling_size_MHz": 61.3, "highest_NQR_line_MHz": 18.4}}}, "ground_state": {"method": "r²SCAN", "program": "our DFT code", "energy_above_hull_meV_per_atom": 46, "magnetic_order": "none"}, "notes_on_the_results": {"notes": ["At Nb, a coarser mesh of k-points changes the gradient by 6%.", "By Löwdin's projections, Nb's d orbitals hold 4.07 electrons, and dxy + dx²−y² − (dxz + dyz)/2 − dz² is −0.04, with z along the axis of Vzz. These counts move charge from anions to cations, so they compare only between sites with like neighbours, and to about 0.03 electron. A positive imbalance makes Vzz more positive, but uneven p orbitals, which aren't counted, often outweigh it.", "At Rh and Pd, a coarser mesh of k-points may change the gradient by up to a quarter, or by 0.04 × 10²¹ V/m² where it is small."]}, "run_times": {"this_property": ["Our DFT code, r²SCAN single point with electric field gradients (4 atoms, 16,464 k-points): 16 s on 16 vCPUs (AMD EPYC).", "Our DFT code, r²SCAN single point with electric field gradients (4 atoms, 6,656 k-points): 26 s on 4 vCPUs (AMD EPYC).", "Our DFT code, r²SCAN single point (4 atoms, 3,528 k-points): 21 s on 4 vCPUs (AMD EPYC).", "Together these used 7.4 vCPU-minutes."]}}